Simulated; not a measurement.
{"formula": "Pt2Ag3Au3", "space_group": "Pmmm", "property": "relaxed structure and formation energy", "method": {"name": "r²SCAN", "program": "dft", "known_error": "On alloys and other crystals with few anions or none in our tests, it missed measured formation enthalpies by 0.05 eV per atom and volumes by 1.5% on average. Its competing phases and elements may have used any of our builds. Put on one zero, their energies agreed within 0.13 meV per atom in nine of ten, but about one magnetic run in fifty ended in another state."}, "notes": ["A learned potential took the relaxation's first steps, and DFT finished it. No distortion of lower symmetry was looked for, except any that an order of spins or orbitals brings, so the crystal may be unstable against one.", "The values with spin–orbit coupling rest on a further run, with no atom moved. All the others leave it out.", "The hull is built from a list of measured and predicted phases of these elements, in the same method. Most of those were relaxed by a learned potential and then loosely by DFT, which in a few left the potential's cell as it was.", "In our tests the cohesive energies of 22 transition metals missed by 0.4 eV per atom on average, and a compound carries its elements' errors in proportion.", "The states at the Fermi level are averaged over about 0.1 eV.", "A label such as Ag1 counts that element's sites, in the structure's order.", "The formation energy is relative to fcc Pt, fcc Ag and fcc Au.", "Our list of phases has no other structure of this formula, so none was compared."], "structure": {"cell": {"a": 4.742, "b": 4.76, "c": 5.965}, "sites": [["Pt", "2q", 0, 0, 0.2515], ["Ag", "1e", 0, 0.5, 0], ["Ag", "2t", 0.5, 0.5, 0.2489], ["Au", "1b", 0.5, 0, 0], ["Au", "1d", 0.5, 0, 0.5], ["Au", "1g", 0, 0.5, 0.5]], "relaxed_in": "r²SCAN", "before_relaxation": {"source": "a calculated one from the Alexandria database", "space_group": "Pmmm", "cell": {"a": 4.82, "b": 4.847, "c": 5.94}, "sites": [["Pt", "2q", 0, 0, 0.2526], ["Ag", "1e", 0, 0.5, 0], ["Ag", "2t", 0.5, 0.5, 0.2491], ["Au", "1b", 0.5, 0, 0], ["Au", "1d", 0.5, 0, 0.5], ["Au", "1g", 0, 0.5, 0.5]]}}, "values": {"formation_energy_eV_per_atom": -0.028, "energy_above_hull_meV_per_atom": 42, "cohesive_energy_eV_per_atom": 3.81, "band_gap_eV": 0.0, "states_at_fermi_level_per_eV_per_atom": 0.3, "unenhanced_sommerfeld_coefficient_mJ_per_K2_per_mol_of_atoms": 0.7, "density_g_per_cm3": 16.09, "volume_Å3_per_atom": 16.83, "magnetic_order": "none", "formation_energy_with_spin_orbit_eV_per_atom": -0.022, "band_gap_with_spin_orbit_eV": 0.0, "states_at_fermi_level_with_spin_orbit_per_eV_per_atom": 0.32, "dimensions_of_bonding": 3, "is_polar": false, "nearest_neighbours_Å": {"Ag–Ag": 2.8, "Ag–Au": 2.8, "Pt–Au": 2.8}, "neighbours": {"Pt": "6 Au (4 at 2.80 and 2 at 2.81 Å), 2 Ag at 2.81 Å and 2 Pt at 2.96 and 3.00 Å", "Ag1": "4 Ag at 2.80 Å, 4 Pt at 2.81 Å and 2 Au at 2.98 Å", "Ag2": "4 Ag (2 at 2.80, 1 at 2.97 and 1 at 3.00 Å) and 6 Au (4 at 2.80 and 2 at 2.81 Å)", "Au1": "4 Ag at 2.80 Å, 4 Pt at 2.81 Å and 2 Au at 2.98 Å", "Au2": "4 Pt at 2.80 Å, 4 Ag at 2.81 Å and 2 Au at 2.98 Å", "Au3": "4 Pt at 2.80 Å and 6 Ag (4 at 2.80 and 2 at 2.98 Å)"}, "lowest_mixture_of_other_formulas": [{"formula": "AgAu3", "space_group": "Pm-3m", "share_of_atoms": 0.5, "formation_energy_eV_per_atom": -0.06, "structure_is_from": "the Materials Project"}, {"formula": "PtAg", "space_group": "R-3m", "share_of_atoms": 0.5, "formation_energy_eV_per_atom": -0.082, "structure_is_from": "the Materials Project"}], "energy_above_that_mixture_meV_per_atom": 42}, "notes_on_the_results": {"notes": ["No lower state came from starting with parallel or opposed spins."]}, "run_times": {"relaxation_and_ground_state": ["The learned potential PET-MAD, first guess at the structure, which DFT may not use (8 atoms): 13 s on 4 vCPUs (AMD EPYC).", "r²SCAN single point, 8 runs (8 atoms): from 8 s (240 k-points, light settings) to 23 s (240 k-points, spin-polarised, light settings) on 4 vCPUs (Intel Xeon), summing to 1.9 min.", "r²SCAN single point, 4 runs (16 atoms, spin-polarised, light settings): from 11 s (120 k-points) to 24 s (128 k-points) on 16 vCPUs (Intel Xeon), summing to 64 s.", "r²SCAN relaxation, 2 runs (8 atoms): 11 s (300 k-points, 6 steps) and 12 s (640 k-points, 4 steps) on 16 vCPUs.", "r²SCAN single point with band energies (8 atoms, 336 k-points, bands at 300 k-points): 13 s on 16 vCPUs (Intel Xeon).", "r²SCAN single point with density of states (8 atoms, 180 k-points, 1,440-point k-mesh for the density of states): 10 s on 16 vCPUs (Intel Xeon).", "r²SCAN+SOC single point with density of states (8 atoms, 180 k-points, 1,440-point k-mesh for the density of states): 48 s on 16 vCPUs (Intel Xeon).", "Together these used 51 vCPU-minutes."]}}